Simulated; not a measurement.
{"film": "amorphous In–Zn oxide (In:Zn = 5:1)", "defect": "an oxygen vacancy", "method": "Plane-wave PAW DFT in VASP 6.6.1, with the potentials In_d, Ga_d_GW, Zn, O and H, at 450 eV, in a periodic amorphous cell of about 72 metal atoms, made self-consistent at the one k-point (¼, ¼, ¼). Each run begins with a rough one in PBEsol, which in a charged cell gives a BRMIX warning, as it starts from neutral atoms. Every run is a single point at a structure that r²SCAN relaxed in our DFT code, in a cell that a learned potential had quenched. A defect's structure is a minimum from a search about one site. It needn't be the lowest there, nor its charge the stable one. The cell has one defect for about 100 O, and a uniform background cancels any charge. Its O are matched to the perfect film's by the least movement, which also names any vacant site, and a distance from the defect is from the nearest of that site and its H. r²SCAN and LAK are meta-GGAs, and HSE06 is a screened hybrid. A quadrupole coupling, as NMR sees it, is C_Q = eQV_zz/h, where V_zz is the largest principal value in size of the electric field gradient at the nucleus, with the atoms at rest and no spin. η is that tensor's asymmetry, from 0 to 1, and near 1 the sign of C_Q means little. Q is 2.85783 for ²H, −25.58 for ¹⁷O, 772 for ¹¹⁵In, 107 for ⁷¹Ga and 122 for ⁶⁷Zn, in mb (Pyykkö, Mol. Phys. 116, 1328, 2018), the last good to 8%. The cores are frozen, so their polarisation is left out. The atoms described are any H, any hydroxyl's O, the nearest metal to any H on metal and, where electrons are trapped, the nearby metal or pair of metals whose spheres gain most s electrons in r²SCAN. Beside an H, those must also match the metals that hold the electrons in our DFT code. If that leaves no O or no metal, the most changed one is added, which is that within 4 Å whose 1s level the defect moves most, up or down. In, Ga and Zn count as bonded to O within 2.65, 2.35 and 2.5 Å, and to H within 2.45, 2.2 and 2.25, and H to O within 1.3.", "film's_making": "The film is modelled by 7 cubic, periodic and stoichiometric cells of 174 atoms, with no surface and no hydrogen of their own. A learned potential cooled each from a melt, at 30 K/ps from 1,900 to 700 K, at no pressure. Most compositions were cooled more slowly, but those like this one then tend to crystallise. 1 more of this film's cells was dropped for beginning to crystallise. r²SCAN relaxed the cells to zero pressure, though a cube keeps a shear stress of about 1 GPa, and aged them: it put a vacancy (neutral, and +2) or a proton at each O, or a hydride beside each metal atom, relaxed, undid that and relaxed again, and kept any form that was over 0.04 eV lower with no O–O or metal–metal bond. A wider search can still find lower ones. A sputtered or ALD film isn't made so, and its structure may differ.", "known_errors": "Against PySCF's r²SCAN with all electrons in 11 small molecules, the gradients at In, Ga and Zn were on average 10 to 12% too small with the usual potentials, and 2 to 4% with semicore ones, which free the next s and p shells. With either they were about 4% too small at O, and 3% too large at H. In four cells of amorphous InGaZnO₄, semicore potentials raised In's by 10%, Ga's by 9% and Zn's by 4%. No value here is corrected for that. In five defects' cells with the usual potentials, a cutoff of 600 eV or four k-points moved an element's in r²SCAN by under 1% on average. No larger cell was tried, and no second code has repeated a film.", "lab_check": "Against seven measured couplings of Zn, Ga and O in crystalline oxides and hydroxides, r²SCAN's median miss was 20%, which misses our bar of 15%, LAK's 20% and HSE06's 18%. r²SCAN's were 20 to 26% too small at three Ga, 43% at the one Zn, and up to 17% too large at three O. With semicore potentials, which we tried afterwards, its median miss was 18%. We found none at In or H, or in a film.", "series": "Quadrupole couplings: oxygen vacancies in amorphous In–Zn oxide (In:Zn = 5:1)", "cell": {"name": "cell 1, site 140", "atoms_with_no_defect": "In60 Zn12 O102", "side_Å": 13.3, "film's_density_g/cm³": 6.63}, "charge": "0", "metals_about_the_vacant_site_in_the_perfect_film": "In3Zn", "atoms_within_4_Å_of_the_defect_or_described_below,_by_their_numbers_in_this_cell,_xyz_in_Å": "the vacant site: 0.00 0.00 0.00; In 29: 0.26 -0.91 -1.58; Zn 67: 1.62 0.69 1.69; In 37: -1.61 -1.93 0.69; In 55: 1.23 2.25 -0.94; O 104: -0.18 1.74 2.16; O 98: -2.54 1.12 -0.54; O 142: 1.77 0.65 -2.14; O 159: 2.61 -0.91 0.90; O 93: -0.15 -2.93 -0.55; In 13: -2.11 1.61 1.38; O 157: 0.17 -2.30 2.06; O 83: -2.27 -0.38 2.10; O 121: 2.74 1.67 0.35; In 0: 1.68 -2.78 0.54; O 136: 2.31 -1.88 -1.54; O 134: -0.31 3.46 -0.40; O 127: -0.70 1.71 -3.06; In 11: 3.45 -0.13 -0.94; O 152: -2.93 -1.94 -0.91; In 54: -0.79 -0.12 3.60; O 163: -0.69 -1.56 -3.28; O 168: 1.41 0.01 3.52; In 43: -2.09 2.90 -1.50", "about_this_form": ["In r²SCAN this form's highest filled level lies over the conduction edge or within 0.3 eV of it, so in a larger cell the band may take its electrons.", "In 55 gains under 0.2 e of Bader charge in our DFT code's r²SCAN, or a tenth of the two trapped electrons, so it isn't counted as sharing them."], "nuclei": [{"nucleus": "¹⁷O of atom 121", "is": "the most changed O within 4 Å", "neighbours_(and_how_many_O_each_metal_has)": "Zn at 2.00 Å (4 O), In at 2.06 Å (4 O), In at 2.18 Å (6 O), In at 2.33 Å (6 O)", "from_the_defect_Å": 3.22, "in_the_perfect_film": "Zn at 2.05 Å (5 O), In at 2.12 Å (6 O), In at 2.20 Å (6 O), In at 2.28 Å (6 O)", "moved_from_there_Å": 0.18, "in_the_perfect_film_in_r²SCAN": {"C_Q_MHz": -2.98, "η": 0.57}, "C_Q_MHz": {"r²SCAN": -3.04, "LAK": -2.76, "HSE06": -3.22}, "η": {"r²SCAN": 0.74, "LAK": 0.77, "HSE06": 0.7}}, {"nucleus": "¹¹⁵In of atom 29", "is": "a metal with a share of the trapped electrons", "neighbours": "O at 2.05, 2.24, 2.27 and 2.31 Å; nearest metal In at 3.12 Å", "from_the_defect_Å": 1.84, "in_the_perfect_film": "O at 2.01, 2.13, 2.15, 2.15 and 2.20 Å; nearest metal In at 3.16 Å", "moved_from_there_Å": 0.33, "s_electrons_gained_in_r²SCAN": 0.14, "in_the_perfect_film_in_r²SCAN": {"C_Q_MHz": -192, "η": 0.4}, "C_Q_MHz": {"r²SCAN": -193, "LAK": -200, "HSE06": -205}, "η": {"r²SCAN": 0.71, "LAK": 0.7, "HSE06": 0.7}}, {"nucleus": "¹¹⁵In of atom 55", "is": "a metal that gains s electrons but holds little of the trapped ones", "neighbours": "O at 2.04, 2.06, 2.08 and 2.13 Å; nearest metal In at 3.02 Å", "from_the_defect_Å": 2.73, "in_the_perfect_film": "O at 2.06, 2.12, 2.12, 2.26, 2.36 and 2.58 Å; nearest metal Zn at 2.92 Å", "moved_from_there_Å": 0.44, "s_electrons_gained_in_r²SCAN": 0.05, "in_the_perfect_film_in_r²SCAN": {"C_Q_MHz": -307, "η": 0.48}, "C_Q_MHz": {"r²SCAN": 342, "LAK": 336, "HSE06": 360}, "η": {"r²SCAN": 0.88, "LAK": 0.89, "HSE06": 0.9}}], "other_atoms_within_4_Å": {"columns": "the atom (and its neighbours), its distance from the defect in Å, C_Q in MHz in the perfect film in r²SCAN, the same here in r²SCAN, LAK and HSE06, and η here in r²SCAN", "rows": ["Zn 67 (4 O, was 5 O) 2.44 -16.1 35.8 36.3 35.6 0.57", "In 37 (5 O, was 6 O) 2.61 111 145 142 154 0.89", "O 104 (In3Zn) 2.78 3.53 3.98 3.77 4.13 0.28", "O 98 (In3) 2.83 5.77 4.83 4.50 5.23 0.60", "O 142 (In4) 2.85 0.74 -0.64 -0.65 -0.73 0.58", "O 159 (In3Zn) 2.91 -1.69 1.30 1.28 1.25 0.53", "O 93 (In4) 2.99 -2.94 -3.43 -3.20 -3.51 0.78", "In 13 (4 O) 2.99 310 284 280 300 0.41", "O 157 (In4) 3.09 2.86 2.53 2.31 2.69 0.44", "O 83 (In4) 3.11 1.19 1.24 1.21 1.28 0.71", "In 0 (5 O) 3.29 235 202 200 212 0.79", "O 136 (In4) 3.35 3.25 -3.41 -3.19 -3.60 0.82", "O 134 (In3) 3.50 3.45 3.92 3.68 4.00 0.76", "O 127 (In4, was In5) 3.57 -1.80 -1.76 -1.70 -1.82 0.33", "In 11 (6 O) 3.58 -174 -182 -181 -193 0.82", "O 152 (In3) 3.63 5.19 5.00 4.57 5.28 0.49", "In 54 (5 O) 3.69 135 152 150 157 0.83", "O 163 (In3) 3.70 6.15 5.65 5.17 6.03 0.68", "O 168 (In2Zn2) 3.79 2.09 -3.01 -2.86 -3.21 0.72", "In 43 (6 O) 3.87 240 229 228 241 0.47"]}, "run_times": ["r²SCAN ground state, with core levels and field gradients, in VASP, 2 runs (173 to 174 atoms): 669 to 740 s each on 16 vCPUs (AMD EPYC).", "LAK ground state, with core levels and field gradients, in VASP (173 atoms): 925 s on 16 vCPUs (Intel Xeon).", "HSE06 ground state, with core levels and field gradients, in VASP (173 atoms): 3,558 s on 16 vCPUs (AMD EPYC)."]}